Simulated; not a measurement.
{"formula": "Na4MnGe2Se6", "space_group": "C2", "property": "electric field gradients and quadrupole couplings", "method": {"name": "r²SCAN", "program": "dft", "known_error": "In our tests on 74 crystals, none a known magnet or with a U, 83 quadrupole couplings lay typically 10% from the measured ones, but small ones can be far off, and in four salts with nearly degenerate d orbitals Fe's Mössbauer splittings were mostly 1.6 to 3 times too large."}, "notes": ["The gradients are for atoms at rest. Vzz is the tensor's principal value of largest size. A coupling is the size of eQVzz/h, for the isotope's tabulated quadrupole moment Q (Stone, IAEA, INDC(NDS)-0833, 2021). A site's number counts its element's sites in the structure's order.", "The gradients are those of the magnetic state, whose order, uneven filling of the orbitals or slight distortion can give a site a gradient or an asymmetry that the structure's symmetry forbids. Where it makes a site's atoms differ, the largest is given. An NQR line leaves out the hyperfine field of that order, which would split it.", "The remaining notes are on the crystal's structure and ground state.", "r²SCAN can choose the wrong magnetic order, or give one to a crystal that really has none."], "caution": "Some of these results are doubtful; see the notes after them.", "values": {"sites": {"Na1": {"Vzz_1e21_V_per_m2": -0.35, "asymmetry": 0.74, "Vzz_axis": "at 36° to its shortest bond (to Se)", "isotope": "23Na", "quadrupole_coupling_size_MHz": 0.886, "highest_NQR_line_MHz": 0.482}, "Na2": {"Vzz_1e21_V_per_m2": -0.84, "asymmetry": 0.39, "Vzz_axis": "towards a neighbouring Se", "isotope": "23Na", "quadrupole_coupling_size_MHz": 2.12, "highest_NQR_line_MHz": 1.09}, "Na3": {"Vzz_1e21_V_per_m2": 0.71, "asymmetry": 0.04, "Vzz_axis": "towards a neighbouring Se", "isotope": "23Na", "quadrupole_coupling_size_MHz": 1.78, "highest_NQR_line_MHz": 0.891}, "Na4": {"Vzz_1e21_V_per_m2": -0.24, "asymmetry": 0.22, "Vzz_axis": "at 49° to its shortest bond (to Se)", "isotope": "23Na", "quadrupole_coupling_size_MHz": 0.601, "highest_NQR_line_MHz": 0.303}, "Mn": {"Vzz_1e21_V_per_m2": -0.68, "asymmetry": 0.87, "isotope": "55Mn", "quadrupole_coupling_size_MHz": 5.46, "highest_NQR_line_MHz": 1.47}, "Ge": {"Vzz_1e21_V_per_m2": -5.64, "asymmetry": 0.04, "isotope": "73Ge", "quadrupole_coupling_size_MHz": 26.7, "highest_NQR_line_MHz": 4.46}, "Se1": {"Vzz_1e21_V_per_m2": 31.7, "asymmetry": 0.34}, "Se2": {"Vzz_1e21_V_per_m2": 30.5, "asymmetry": 0.28}, "Se3": {"Vzz_1e21_V_per_m2": 31.1, "asymmetry": 0.33}}}, "structure": {"cell": {"a": 7.733, "b": 11.965, "c": 7.097, "beta": 106.82}, "sites": [["Na", "2a", 0, 0, 0], ["Na", "2a", 0, 0.3099, 0], ["Na", "2a", 0, 0.6755, 0], ["Na", "2b", 0, 0.8466, 0.5], ["Mn", "2b", 0, 0.4846, 0.5], ["Ge", "4c", 0.1629, 0.1617, 0.5562], ["Se", "4c", 0.2246, 0.5037, 0.2511], ["Se", "4c", 0.2282, 0.65, 0.7205], ["Se", "4c", 0.2316, 0.3322, 0.734]], "relaxed_in": "r²SCAN", "starting_structure": "a guess, made by putting other elements into another crystal's structure, and relaxing or resizing it with learned potentials"}, "ground_state": {"method": "r²SCAN", "program": "dft", "energy_above_hull_meV_per_atom": 2, "magnetic_order": "antiferromagnetic"}, "notes_on_the_results": {"notes": ["Where the asymmetry is near 1, Vzz's sign and axis say little.", "The remaining notes are on the crystal's structure and ground state.", "The spins lie 7.1 Å or more apart and hardly couple, so they would be paramagnetic at all but the lowest temperatures.", "Without a U, the gap in r²SCAN of a compound with moments on an open d shell can be several times too narrow."]}, "run_times": {"this_property": ["r²SCAN single point with electric field gradients (26 atoms, 96 k-points, spin-polarised): 4.4 min on 16 vCPUs (Intel Xeon)."]}}